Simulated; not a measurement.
{"step": "Al(N(CH3)3)* → Al* + N(CH3)3*", "face": "Ru(0001)", "about": "Part of a network of reactions for the thermal atomic layer deposition of Ru on itself. The slab was cut from the crystal at rev-vdW-DF2's lattice (a = 2.711, c = 4.276 Å), and is 6.4 Å thick, with its lowest 50% of atoms held. In rev-vdW-DF2's tests of this slab with Cl, CO and an adatom, a finer k-mesh than the energies' moved an energy of adsorption by up to 0.01 eV (0.5%), a wider cell (where the site was the same) by 0.01 eV (0.6%), and more held layers by 0.07 eV (3.3%), where the percentages are of those energies' mean size.", "method": "Plane-wave PAW DFT in our DFT code. rev-vdW-DF2 made the structures and vibrations, from starts that learned potentials proposed, and r²SCAN+rVV10, optB88-vdW and RPBE are single points on those structures. optB88-vdW is close kin to rev-vdW-DF2, so their agreement shows little, and RPBE has no dispersion, so it binds large fragments too weakly. A star marks what is adsorbed. Each fragment is alone in its cell on a clean face, where a film that grows is crowded and rough. Energies are electronic, with no zero-point energy unless they say so. The slab is Ru64, with its lowest 32 atoms held, in a cell of 1.02 nm² by 25 Å, with a dipole correction. Its k-mesh is 2×2 shifted for structures and 3×3 shifted for energies, which are extrapolated from a Gaussian smearing of 0.2 eV. Each energy had a search for lower electronic states. rev-vdW-DF2's also tested for a magnet, and the other methods have spin only where it found one. Wavenumbers are with the slab held still, so by the reduced mass the stretch of a bond to one of its atoms is too low, by up to about half where that atom is much the lighter. Reactants and products are each at their lowest found, and apart, from runs that aren't among those timed here. Atoms count as bonded within 1.22 times the sum of their covalent radii plus 0.1 Å, and hollows of different stacking aren't told apart.", "search": "The learned potential PET-MAD began 18 scans and 40 guesses with the bonds half made, and refined the lowest, which it also tried at 24 other places. Another learned potential climbed from 32 copies of the lowest tops. DFT tried 4 of the lowest paths, and a lower one may exist. Moves between sites and conformers are taken to be faster than the step. One calculator jumped between all these structures, which is the likely cause of any warning on its trajectory's energy.", "known_errors": ["Against 15 barriers of small molecules on Ru, Rh, Ir and NiAl, derived from measurements (three are those of functionals that match molecular beams, one of them RPBE), the mean absolute error was 0.41 eV (46% of the mean size) in rev-vdW-DF2, 0.50 (55%) in r²SCAN+rVV10, 0.35 (39%) in optB88-vdW and 0.16 (18%) in RPBE. On average rev-vdW-DF2 put the 7 from the gas 0.56 eV (77%) too low, the 5 splittings on the surface 0.29 eV (31%) too low and the 3 recombinations 0.28 eV (22%) too high. In rev-vdW-DF2, 29 differences between them of over 0.2 eV (0.87 on average) were 58% off, and 86% had the right sign. So rev-vdW-DF2 missed our pass mark (0.2 eV and 25%, with differences under 50% off and 85% right in sign). RPBE met it. Trends between faces are barely tested. No measured case had a halogen, a precursor or a large ligand, or was on Mo or a silicide.", "In all 26 whole reactions that were checked against tabulated enthalpies (of metal halides, carbonyls and RuO₄), all four methods put the way from the gaseous precursor to the film too far uphill, by a mean 1.6 to 1.9 eV a molecule (47% to 57% of the mean size). Their spread doesn't show this error, and how it's shared among the steps is unknown.", "A random 162 steps were searched again on PET-MAD alone, about three times as hard and from another seed. In rev-vdW-DF2 its top was over 0.1 eV lower (about 14% of a typical barrier) in 24, and that much higher in 11. Only 10 of the lower ones were converged saddles that lead to the products, and those were at most 0.5 eV lower.", "As a test of the program alone, VASP made r²SCAN+rVV10 single points on the same structures for 1099 steps of smaller fragments without spin. Its barriers differed from our DFT code's by a mean 0.004 eV (0.6% of their mean size), and by at most 0.03."], "outcome": "The top is a saddle that was converged on DFT's forces, with a negative curvature along its mode. DFT relaxations from its two sides gave the structures before and after it. Those could stop at 0.05 eV/Å, so either may be a shelf and no true minimum.", "top_above_the_reactants_eV": {"rev-vdW-DF2": 1.13, "r²SCAN+rVV10": 1.29, "optB88-vdW": 1.09, "RPBE": 1.17, "range": "0.20 eV, 17% of their mean size (0.20 eV without RPBE)"}, "reaction_energy_eV": {"rev-vdW-DF2": 0.3, "r²SCAN+rVV10": 0.31, "optB88-vdW": 0.3, "RPBE": 0.93, "range": "0.63 eV, 137% of their mean size (0.01 eV without RPBE)", "signs": "agree"}, "rates": {"about": "By transition-state theory, at kT/h over the highest in free energy of the top and the two sides, with no tunnelling, diffusion or count of equivalent paths. Where two fragments meet, a constant is per site, and is to be multiplied by both coverages. The adsorbate's atoms vibrate harmonically on a rigid slab, with imaginary modes and those under 50 cm⁻¹ raised to that, which understates the entropy of what is loosely bound.", "°C": [200, 300, 400], "forward": {"rev-vdW-DF2_zero_point_change_to_the_top_eV": -0.08, "rev-vdW-DF2_prefactor_over_the_top_at_300_°C_per_s": "1.5e+13", "log10_rate_constant_per_s": {"rev-vdW-DF2": [1.9, 3.9, 5.3], "r²SCAN+rVV10": [0.2, 2.5, 4.1], "optB88-vdW": [2.4, 4.3, 5.7], "RPBE": [1.5, 3.6, 5.1], "range": [2.2, 1.8, 1.6], "range_without_RPBE": [2.2, 1.8, 1.6]}}, "backward": {"rev-vdW-DF2_zero_point_change_to_the_top_eV": -0.03, "rev-vdW-DF2_prefactor_over_the_top_at_300_°C_per_s": "6.6e+13", "log10_rate_constant_per_s": {"rev-vdW-DF2": [5.3, 6.8, 7.9], "r²SCAN+rVV10": [3.7, 5.5, 6.8], "optB88-vdW": [5.7, 7.2, 8.2], "RPBE": [11.5, 12.0, 12.3], "range": [7.8, 6.5, 5.5], "range_without_RPBE": [2.0, 1.7, 1.4]}}}, "in_rev-vdW-DF2": {"apart": {"Al(N(CH3)3)*": "Al to 3 Ru", "Al*": "Al to 3 Ru", "N(CH3)3*": "N to 1 Ru"}, "along_the_path": {"before": {"eV_against_the_top_on_the_structures_mesh": -1.1, "parting_Al1–N6_Å": 2.03, "bonded": "Al to 3 Ru"}, "top": {"eV_against_the_top_on_the_structures_mesh": 0.0, "parting_Al1–N6_Å": 3.32, "bonded": "Al to 3 Ru"}, "after": {"eV_against_the_top_on_the_structures_mesh": -0.31, "parting_Al1–N6_Å": 3.97, "bonded": "Al to 3 Ru"}}, "at_the_top": {"bonds_to_the_slab_Å": {"Al1–Ru(s)": [2.46, 2.46, 2.54]}, "own_bonds_Å": {"C2–N6": 1.46, "N6–C7": 1.46, "N6–C11": 1.46}, "bader_charge_e": 1.05, "bader_charges_e": {"Al1": 1.07, "C2": 0.32, "N6": -0.97, "C7": 0.32, "C11": 0.32}, "work_function_eV": {"clean": 5.3, "with_it": 4.31}, "d_band_centre_of_the_bonded_atoms_when_clean_eV": -1.46, "largest_move_of_a_slab_atom_Å": 0.1, "wavenumbers_cm-1": "79i 36 41 56 83 103 125 173 256 268 286 306 371 412 415 814 1020 1022 1030 1073 1077 1158 1248 1256 1381 1383 1413 1416 1419 1423 1436 1444 1455 2819 2824 2834 2939 2941 2945 2986 2991 2994", "structure_Å": "Al1 0.00 0.00 1.87; C2 -1.59 0.98 4.58; H3 -1.98 1.20 5.60; H4 -1.43 -0.11 4.51; H5 -0.62 1.50 4.48; N6 -2.50 1.42 3.53; C7 -2.69 2.86 3.59; H8 -1.73 3.38 3.42; H9 -3.39 3.18 2.80; H10 -3.10 3.19 4.57; C11 -3.77 0.71 3.62; H12 -4.45 1.05 2.83; H13 -4.27 0.87 4.60; H14 -3.61 -0.37 3.48; Ru(s) -1.34 -0.90 0.01; Ru(s) 1.52 -0.88 0.03; Ru(s) 0.11 1.61 0.01"}}, "run_times": ["a search for a fragment's poses with the learned potential PET-MAD (78 atoms): 609 s on 16 vCPUs (Intel Xeon).", "a search for a step's saddles with the learned potential PET-MAD (78 atoms): 1,646 s on 16 vCPUs (AMD EPYC).", "rev-vdW-DF2 search for a saddle and its ends in our DFT code, with the learned potential PET-MAD choosing the steps, 2 runs (78 atoms): 680 to 693 s each on 16 vCPUs (AMD EPYC, Intel Xeon).", "rev-vdW-DF2 relaxation of a slab in our DFT code (64 atoms): 29 s on 16 vCPUs (AMD EPYC).", "rev-vdW-DF2 single point on a slab in our DFT code, with a search for lower electronic states, 3 runs (64 to 78 atoms): 18 to 787 s each on 16 vCPUs (AMD EPYC, Intel Xeon).", "r²SCAN+rVV10 single point on a slab in our DFT code, with a search for lower electronic states, 2 runs (64 to 78 atoms): 115 to 162 s each on 16 vCPUs (AMD EPYC).", "optB88-vdW single point on a slab in our DFT code, with a search for lower electronic states, 2 runs (64 to 78 atoms): 35 to 70 s each on 16 vCPUs (AMD EPYC, Intel Xeon).", "RPBE single point on a slab in our DFT code, with a search for lower electronic states, 2 runs (64 to 78 atoms): 31 to 85 s each on 16 vCPUs (AMD EPYC, Intel Xeon).", "searches for saddles and their ends with a learned potential, and not DFT (78 atoms): 16 s on one shared H100.", "rev-vdW-DF2 force constants of an adsorbate by finite differences in our DFT code, 3 runs (78 atoms): 364 to 1,073 s each on 16 vCPUs (AMD EPYC, Intel Xeon)."]}